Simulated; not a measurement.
{"formula": "Zn8In", "space_group": "I4/mmm", "property": "Bader charges", "method": {"name": "r²SCAN, with Bader's analysis of the density", "program": "our DFT code", "known_error": "In our tests on over 100 crystals, our DFT code's and VASP's mean charges of an element differed by 0.01 e in the median, and by about 0.3 e at most, in perchlorates, where our DFT code's match a calculation with all the electrons."}, "notes": ["A Bader charge is not an oxidation state: in a salt it's usually smaller, and in an alloy it also counts how the atoms share the space.", "Our own script averages the atoms' charges, and gives any maximum of the density on a bond between two like atoms of a non-metal or metalloid to those atoms.", "Electrons between the atoms, as in an electride, count as an atom's unless the density has a maximum there."], "values": {"mean_charges_e": {"Zn": -0.01, "In": 0.05}, "mean_basin_volumes_Å3": {"Zn": 15.1, "In": 20.0}}, "structure": {"cell": {"a": 8.426, "c": 3.962}, "sites": [["Zn", "8h", 0.3236, 0.3236, 0], ["Zn", "8i", 0.3417, 0, 0], ["In", "2a", 0, 0, 0]], "relaxed_in": "r²SCAN", "starting_structure": "a calculated one from the Alexandria database"}, "ground_state": {"method": "r²SCAN", "program": "our DFT code", "energy_above_hull_meV_per_atom": 74, "magnetic_order": "none"}, "run_times": {"this_property": ["Our DFT code, r²SCAN single point with Bader charges (9 atoms, 648 k-points): 23 s on 4 vCPUs (AMD EPYC)."]}}